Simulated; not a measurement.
{"formula": "CeSeBr", "space_group": "P2_1/c", "property": "effective masses", "method": {"name": "r²SCAN+rVV10 without spin–orbit coupling or phonons, as the bare bands' conductivity masses, averaged over each edge's carriers at 300 K", "program": "The DFT code and BoltzTraP2 26.3.1"}, "notes": ["A carrier's mass is the harmonic mean over directions.", "The distance to the next band is the least at one k-point, among the states within 0.1 eV of the edge.", "A density-of-states mass is that of one band with both spins which would hold as many carriers.", "The moments are held in their order, which a real crystal may have lost at 300 K. Another order, even of nearly the same energy, can halve or double a heavy mass.", "Values are capped at 50 mₑ. A heavier mass is only rough, and the interpolation's noise can make it far too light.", "Coordinates of k are in the reciprocal axes of the conventional cell.", "The remaining notes are on the crystal's structure and ground state.", "r²SCAN leaves the 4f electron of trivalent Ce at the Fermi level, which can make an insulator a metal. A partly filled 4f shell has several states in r²SCAN, and a calculation can end in one that is up to 0.1 eV per atom above the lowest.", "r²SCAN+rVV10 can choose the wrong magnetic order, or give one to a crystal that really has none."], "caution": "Some of these results are doubtful; see the notes after them.", "values": {"electron_mass_mₑ": 37, "electron_masses_by_direction_mₑ": {"at 13° from c": 22, "at 13° from the normal to the bc plane": 46, "along b": "over 50"}, "electron_density_of_states_mass_mₑ": 17, "effective_density_of_conduction_states_at_300_K_per_cm3": 1.8e+21, "conduction_bottom_at": "zone-boundary point k = (0.5, 0.5, 0)", "distance_to_the_next_conduction_band_of_its_spin_eV": 0.0, "distance_to_the_conduction_bottom_of_the_other_spin_eV": 0.68, "hole_mass_mₑ": "over 50", "hole_masses_by_direction_mₑ": {"along c": "over 50", "along b": "over 50", "normal to the bc plane": "over 50"}, "hole_density_of_states_mass_mₑ": 26, "effective_density_of_valence_states_at_300_K_per_cm3": 3.2e+21, "valence_top_at": "Γ", "distance_to_the_next_valence_band_of_its_spin_eV": 0.0, "distance_to_the_valence_top_of_the_other_spin_eV": 1.15}, "structure": {"cell": {"a": 7.261, "b": 7.183, "c": 7.41, "beta": 102.27}, "sites": [["Ce", "4e", 0.1877, 0.0441, 0.294], ["Se", "4e", 0.0654, 0.7462, 0.514], ["Br", "4e", 0.4482, 0.1912, 0.6457]], "relaxed_in": "r²SCAN+rVV10", "starting_structure": "a calculated one, made by putting other elements into a structure from the Materials Project or the Crystallography Open Database and relaxing it with the learned potential PET-OMat"}, "ground_state": {"method": "r²SCAN+rVV10", "program": "dft", "energy_above_hull_meV_per_atom": 12, "magnetic_order": "ferromagnetic", "kind_of_order_is_decided_in_this_method": false}, "notes_on_the_results": {"notes": ["Electrons, whose edge lies at the zone-boundary point k = (0.5, 0.5, 0): 21.8 mₑ at 13° from c, 46.0 at 13° from the normal to the bc plane and 75 along b, with a harmonic mean of 37.1. Their density-of-states mass, that of one band with both spins which would hold as many carriers as all their valleys do, is 17.4 mₑ. Two bands of one spin meet at the edge, to within 5 meV. The other spin's edge lies about 0.68 eV higher.", "The valence band comes within 0.02 eV of its top at the zone-boundary point k = (0.5, 0.5, 0) too.", "Holes, whose edge lies at Γ: 63 mₑ along c, 290 along b and 640 normal to the bc plane, with a harmonic mean of 140. Their band comes within 0.02 eV of that edge at the zone-boundary point k = (0.5, 0.5, 0), where the gap counts as direct. Their density-of-states mass, that of one band with both spins which would hold as many carriers as all their valleys do, is 25.5 mₑ. At the edge's own wavevector, the next band of its spin lies 0.02 eV lower. Among the states within 0.1 eV of the edge, that vertical distance falls to zero. The other spin's edge lies about 1.15 eV lower.", "HSE06 puts the conduction bottom at zone-boundary point k = (0.5, 0, 0), so the electrons' masses may differ from these.", "HSE06 puts the valence top near k = (0, 0.46, 0), so the holes' masses may differ from these.", "The gap of these bands, 0.90 eV, is well under HSE06's, 3.24, so their edges may be other states than the real ones, or have other shapes.", "The conduction band may be cerium's 4f, which r²SCAN misplaces.", "The remaining notes are on the crystal's structure and ground state.", "The magnetic order is undecided, since the lowest states are too close to rank with confidence.", "Beside the open 4f shell of trivalent Ce, the gap in r²SCAN+rVV10 usually opens at the 4f levels, and one of this size was typically a third of HSE06's in our tests."], "on_the_method": {"known_error": "We have no test on magnets or on bands as narrow as its electrons' and holes', whose masses depend strongly on the functional, and whose real carriers often hop as small polarons."}}, "run_times": {"this_property": ["r²SCAN+rVV10 single point with band energies, 5 runs (12 atoms, 96 k-points, spin-polarised): from 4.1 min (bands at 50 k-points) to 9.9 min (bands at 320 k-points) on 16 vCPUs, summing to 30 min.", "BoltzTraP2, band interpolation and Boltzmann transport (12 atoms, 16 bands, 115 irreducible k-points): 4 s on 4 vCPUs (AMD EPYC).", "Together these used 7.9 vCPU-hours."]}}